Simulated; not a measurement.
{"formula": "YAuSb", "space_group": "P6_3/mmc", "property": "optical response and colour of a metal", "method": {"name": "r²SCAN", "program": "dft", "known_error": "In our tests on 21 metals, its reflectance near 633 nm missed the measured one by 4 percentage points in the median, but by 19 to 28 in copper, TiN and AuAl₂, and in an earlier test by 38 in VN."}, "notes": ["The spectrum is that of independent particles, without local fields or spin–orbit coupling. The free electrons' damping isn't calculated, but taken as 0.1 eV. The transitions between bands are smeared by 0.1 eV, and their lifetimes, which would smooth peaks and dips, are left out.", "A reflectance is a flat surface's at normal incidence, and the colour is that of its mirror reflection in daylight. They and ε are means over polarisations. The film is free-standing and has that mean ε, and the sunlight is AM1.5G. The sphere is far smaller than the wavelength, and a value for a range is a mean over photon energy.", "r²SCAN puts the filled d bands of Au too high, so any transitions from them begin too low, in a true metal by some tenths of an eV."], "caution": "Some of these results are doubtful; see the notes after them.", "structure": {"cell": {"a": 4.529, "c": 16.618}, "sites": [["Y", "2a", 0, 0, 0], ["Y", "2b", 0, 0, 0.25], ["Au", "4f", "1/3", "2/3", 0.1644], ["Sb", "4f", "1/3", "2/3", 0.6067]], "relaxed_in": "r²SCAN", "starting_structure": "a calculated one, made by putting other elements into a structure from the Materials Project or the Crystallography Open Database and relaxing it with the learned potential PET-OMat"}, "values": {"unscreened_plasma_energy_of_free_electrons_eV": null, "polarisation_of_plasmon_and_onset": "none, as they are those of the mean ε", "lowest_plasmon_eV": null, "interband_onset_eV": null, "reflectance_percent": {"450 nm": 52, "550 nm": 52, "633 nm": 51, "650 nm": 51}, "permittivity_at_633_nm": {"ε1": 8.8, "ε2": 22}, "interband_ε2": {"0.5 eV": 12, "0.75 eV": 11, "1 eV": 22, "1.25 eV": 25, "1.5 eV": 23, "2 eV": 22, "3 eV": 15, "5 eV": 8.2}, "colour_CIELAB": {"L*": 77, "a*": -1, "b*": 1, "C*": 1}, "sunlight_absorbed_by_an_opaque_piece_percent": 49, "daylight_through_a_10_nm_film_percent": 20, "width_of_hyperbolic_range_eV": 0.0, "absorption_of_a_small_sphere_in_water_um2_per_um3": {"400 to 700 nm": 13, "700 to 1350 nm": 3.2}, "mean_interband_ε2_from_800_to_2500_nm": 19}, "ground_state": {"method": "r²SCAN", "program": "dft", "energy_above_hull_meV_per_atom": 12, "magnetic_order": "none"}, "notes_on_the_results": {"notes": ["In this method it is a semimetal, whose few free carriers depend on how the Fermi level is smeared. Their plasma energy comes out about 0.8 eV (0.8 across c and 0.7 along c), which is too rough to count as a value, and the plasmon gets none either.", "Up to 8 eV, the mean ε₂ of the transitions between bands has a local peak of 27 at 1.2 eV. It is already over 1 at 0.3 eV, the lowest energy that is looked at, so no onset is given.", "At 633 nm, depending on the polarisation, it reflects 48% across c and 57% along c, a contrast of 9 points.", "The absorption of a small sphere of it in water has no strong, clear peak between 0.5 and 5 eV, but rises to 61 μm² per μm³ by 5 eV. The sphere's plasmon needs ε₁ near −3.5 and a small ε₂.", "From 3.17 eV to 4.31 eV, ε₁ is negative for one polarisation and positive for another, and that is the widest of several such stretches. But to count as hyperbolic it has to be larger in size than ε₂ in both, and no such range is 0.05 eV wide. Within that stretch it comes nearest at 4.04 eV, where ε is −2.5 + 11i across c and 1.8 + 9.5i along c.", "The remaining notes are on the crystal's structure and ground state.", "The ground state's bands, in r²SCAN, touch or overlap only slightly, and that functional can close a real gap."]}, "run_times": {"this_property": ["r²SCAN single point with independent-particle optics (12 atoms, 300 k-points, 192 bands, k·p interpolation between the k-points): 2.7 min on 4 vCPUs (AMD EPYC)."]}}